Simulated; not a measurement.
{"formula": "YFeO3", "space_group": "P6_3cm", "property": "orbital make-up of the electronic states", "method": {"name": "r²SCAN+U (U = 2.5 eV on Fe), with Löwdin's projections of the states", "program": "our DFT code", "known_error": "In our tests on eleven compounds of Cr to Ni, VASP's U, which acts on other orbitals than our DFT code's, gave the d states 1 to 9 points more of the valence edge, in one made the lowest empty state another band's, and moved the d states' centre up by up to 0.4 eV and the anion's p down by up to 0.6 in the five where those were compared, while another choice of orbitals often changes a share by 10 to 60% of itself."}, "notes": ["Our DFT code projects the states on free atoms' orbitals, made orthogonal by Löwdin's method, and our own script averages over energy, so counts and shares are approximate.", "A shell's centre is the mean energy of the middle 80% of its filled states, over all its element's atoms, and its marks are the means around their 10% and 90% points. Its count includes its share of the bonds, so a formally empty shell has one too.", "What a shell has below the lowest energy that is counted, as in the 2s bands of N, O and F, is left out, so its count can be short.", "Energies are from the valence-band top, and states are counted down to −12 eV. A shell may have gaps between its marks, so its centre is a mean and needn't be a level. Weight in a distant band can pull a mark far out, and the centre too.", "The U lowers the filled states of the shell that it acts on and raises the empty ones, so these figures depend on its size.", "The shares of the highest filled and the lowest empty state are means over any states that are degenerate with them. Those within 0.3 eV can differ, since a flatter band nearby can outweigh that state.", "The rest of the states lies in shells that aren't named, such as most elements' outer s, or in no orbital, as between the atoms. Most metals' empty p shells aren't projected on, so their neighbours' counts and shares take in part of that weight.", "The d shell of Y is wide enough to take in part of the neighbours' states, so its weight in the filled states can be too high.", "The remaining notes are on the crystal's structure and ground state.", "In our tests on oxides, the gap in r²SCAN with a U missed measured ones by 0.5 eV on average, and was about as often too wide as too narrow.", "r²SCAN+U can choose the wrong magnetic order, or give one to a crystal that really has none."], "caution": "The crystal's structure or ground state is in some doubt; see the notes after the results.", "structure": {"cell": {"a": 6.075, "c": 11.754}, "sites": [["Y", "2a", 0, 0, 0], ["Y", "4b", "1/3", "2/3", 0.0425], ["Fe", "6c", 0.3341, 0, 0.2753], ["O", "2a", 0, 0, 0.2974], ["O", "4b", "1/3", "2/3", 0.2571], ["O", "6c", 0.3065, 0, 0.1114], ["O", "6c", 0.3597, 0, 0.4381]], "relaxed_in": "r²SCAN+U (U = 2.5 eV on Fe)", "starting_structure": "a calculated one from the Materials Project"}, "values": {"filled_shells": {"Y 4d": {"electrons_per_atom": 1.2, "centre_eV": -3.01, "lower_mark_eV": -4.8, "upper_mark_eV": -1.5}, "Fe 3d": {"electrons_per_atom": 5.7, "centre_eV": -5.87, "lower_mark_eV": -6.9, "upper_mark_eV": -2.1}, "O 2p": {"electrons_per_atom": 5.1, "centre_eV": -2.56, "lower_mark_eV": -4.8, "upper_mark_eV": -1.0}}, "shares_within_0.3_eV_of_the_valence_band_top_percent": {"O 2p": 70, "Fe 3d": 23, "Y 4d": 3, "the rest": 4}, "shares_within_0.3_eV_of_the_conduction_band_bottom_percent": {"Fe 3d": 86, "O 2p": 10, "Y 4d": 1, "the rest": 3}, "shares_of_the_highest_filled_state_percent": {"O 2p": 73, "Fe 3d": 22, "Y 4d": 1, "the rest": 4}, "shares_of_the_lowest_empty_state_percent": {"Fe 3d": 88, "O 2p": 8, "Y 4d": 1, "the rest": 3}}, "ground_state": {"method": "r²SCAN+U", "program": "our DFT code", "energy_above_hull_meV_per_atom": 25, "magnetic_order": "antiferromagnetic", "kind_of_order_is_decided_in_this_method": false}, "notes_on_the_results": {"notes": ["The remaining notes are on the crystal's structure and ground state.", "The crystal lies 25 meV per atom above another structure of this formula, a measured one (COD 2101386) in space group Pnma.", "The magnetic order is undecided, since the lowest states are too close to rank with confidence.", "In rougher runs, whose k-points may differ, another magnetic order lies only 0.2 meV per Fe above the one that is given, and has a gap in r²SCAN+U that is about 0.4 eV narrower.", "A non-collinear magnetic order, of which none was calculated, is likely to be lower.", "In its magnetic order, a distortion shifts atoms by up to 0.03 Å, which is averaged out in the structure that is given."]}, "run_times": {"this_property": ["Our DFT code, r²SCAN+U single point with density of states (60 atoms, 36 k-points, 270-point k-mesh for the density of states, spin-polarised): 21 min on 16 vCPUs (Intel Xeon)."]}}